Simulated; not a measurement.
{"formula": "Au2RhIn", "space_group": "P4/mmm", "property": "plasma frequency and Fermi velocity", "method": {"name": "r²SCAN", "program": "The DFT code and BoltzTraP2 26.3.1", "known_error": "In our tests on 28 metals, its plasma frequencies missed the measured ones by 13% in the median and were mostly too high, most of all in the magnets Fe and FeSn, at 1.7 and 2.6 times the measured."}, "notes": ["BoltzTraP2 interpolated the bands from 8928 irreducible k-points. The sums over the Fermi surface are at 300 K, without spin–orbit coupling. The plasma frequency is Drude's, unscreened. All electrons are taken to have one mean free path λ, which isn't calculated. Correlations that make electrons heavier are left out."], "caution": "The crystal's structure or ground state is in some doubt; see the notes after the results.", "structure": {"cell": {"a": 3.985, "c": 4.285}, "sites": [["Au", "2e", 0, 0.5, 0.5], ["Rh", "1a", 0, 0, 0], ["In", "1c", 0.5, 0.5, 0]], "relaxed_in": "r²SCAN", "starting_structure": "a calculated one from the Alexandria database"}, "values": {"plasma_frequency_eV": 4.91, "rms_fermi_velocity_1e5_m_per_s": 8.56, "resistivity_times_mean_free_path_1e-16_ohm_m2": 18.1, "lowest_plasma_frequency_eV": 2.74, "highest_plasma_frequency_eV": 5.7, "resistivity_times_mean_free_path_along_best_axis_1e-16_ohm_m2": 13.9, "resistivity_times_mean_free_path_along_worst_axis_1e-16_ohm_m2": 45.5}, "ground_state": {"method": "r²SCAN", "program": "dft", "energy_above_hull_meV_per_atom": 17, "magnetic_order": "none"}, "notes_on_the_results": {"notes": ["The plasma frequency is 5.70 eV in the ab plane and 2.74 along c, with a root mean square of 4.91. On their own k-mesh, these sums have 0.21 states per eV and atom at the Fermi level.", "The resistivity times λ is 13.9 × 10⁻¹⁶ Ω m² in the ab plane and 45.5 along c, with a harmonic mean of 18.1.", "The remaining notes are on the crystal's structure and ground state.", "The crystal's relaxation moved far from the starting structure.", "The crystal's relaxation began in space group P2/m with 4 atoms in the primitive cell, and ended within 0.03 Å of the higher symmetry of space group P4/mmm."]}, "run_times": {"this_property": ["r²SCAN single point with band energies, 6 runs (4 atoms, 640 k-points): from 11 s (bands at 189 k-points) to 22 s (bands at 320 k-points) on 4 vCPUs (Intel Xeon), summing to 1.7 min.", "r²SCAN single point with band energies, 7 runs (4 atoms, 640 k-points): from 7 s (bands at 1,160 k-points) to 25 s (bands at 2,232 k-points) on 16 vCPUs (Intel Xeon), summing to 1.7 min.", "BoltzTraP2, band interpolation and Boltzmann transport, 3 runs (4 atoms, 4 bands): from 9 s (468 irreducible k-points) to 21 s (1,160 irreducible k-points) on 4 vCPUs (AMD EPYC), summing to 43 s.", "BoltzTraP2, band interpolation and Boltzmann transport, 2 runs (4 atoms, 4 bands): 30 s (3,168 irreducible k-points) and 4.7 min (8,928 irreducible k-points) on 32 vCPUs (AMD EPYC).", "Together these used 3.4 vCPU-hours."]}}